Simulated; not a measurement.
{"formula": "HgCr2Se4", "space_group": "Fd-3m", "property": "sound speeds, the Debye temperature, and rough estimates of the thermal conductivity", "method": {"name": "Christoffel's equation for sound, starting from the crystal as relaxed in SCAN", "program": "VASP 6.6.1", "run_in": "SCAN", "by_quantity": ["Debye temperature, longitudinal speed of sound, transverse speed of sound: SCAN, from the elastic constants"], "in_general": "The elastic constants, from strained cells in the ground state's own method, give the speeds and the Debye temperature. Cahill's model gives the conductivity of a glass, and Slack's formula a rough one for the crystal, with no scattering calculated and the anharmonicity guessed from Poisson's ratio. In our test on 51 measured crystals, with r²SCAN's elastic constants, Slack's was typically off by a factor of 2.6, either way. The ground state's own program gives the stresses. Our own scripts fit the elastic constants to them, and apply the published formulas.", "caveats": ["The ground state's runs didn't search the filling of the open d or f shell, so a state of lower energy, perhaps with a gap, may have been missed."]}, "values": {"longitudinal_sound_speed_of_a_polycrystal_in_km/s": 4.13, "shear_sound_speed_of_a_polycrystal_in_km/s": 2.09, "Debye_mean_of_the_sound_speeds_in_km/s": 2.32, "highest_sound_speed_in_any_direction_in_km/s": 4.37, "lowest_sound_speed_in_any_direction_in_km/s": 1.68, "acoustic_impedance_of_a_polycrystal_in_MRayl": 27.2, "Debye_temperature_from_the_elastic_constants_in_K": 245, "least_lattice_thermal_conductivity_at_300_K_by_Cahill's_model_in_W/(m_K)": 0.55, "lattice_thermal_conductivity_at_300_K_by_Slack's_formula_in_W/(m_K)": null}, "structure": {"origin_choice": 2, "cell": {"a": 10.787}, "sites": [["Hg", "8a", 0.125, 0.125, 0.125], ["Cr", "16d", 0.5, 0.5, 0.5], ["Se", "32e", 0.2652, 0.2652, 0.2652]], "relaxed_in": "SCAN", "starting_structure": "a calculated one from the Materials Project"}, "notes_on_the_results": {"notes": ["Sound, from the elastic constants by VASP's SCAN: in a polycrystal 4.13 km/s lengthwise and 2.09 in shear, from a bulk modulus of 74.0 GPa, a shear modulus of 28.7 GPa and a density of 6.57 g/cm³. Its acoustic impedance is 27.2 MRayl.", "The three waves' speeds in km/s are 3.87, 2.42 and 2.42 along a. Over all directions they range from 1.68 to 4.37.", "Debye temperature: 245 K, from a mean speed of 2.32 km/s, which is over the single crystal's directions and weights the slowest waves most.", "Cahill's model gives 0.55 W/(m K) at 300 K for the conductivity that its lattice would have as a glass, which is roughly the least that it could have.", "In SCAN it is a metal, whose electrons carry and scatter heat, so Slack's estimate is left out."]}, "run_times": {"this_calculation": ["The learned potential PET-OMat, finite-difference Hessian to precondition DFT's relaxation, 3 runs (14 atoms): 8 to 9 s each on 4 vCPUs (Intel Xeon), summing to 25 s.", "VASP, SCAN relaxation in a fixed cell for the elastic constants, 3 runs (14 atoms, 8×8×8 k-mesh, spin-polarised): from 14 min (1 step) to 3.0 h (13 steps) on 32 vCPUs (AMD EPYC), summing to 5.2 h.", "Together these used 166 vCPU-hours."]}}